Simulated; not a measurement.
{"formula": "BaSrZn", "space_group": "I4mm", "property": "electron–phonon coupling and superconductivity", "method": {"name": "An attempt at harmonic phonons and their coupling to the electrons by linear response in r²SCAN, without spin–orbit coupling, and then at the isotropic Eliashberg equations, with an assumed μ* of 0.13, the conventional value (arXiv:cond-mat/9604124), which we take at the phonons' root mean square energy", "program": "dft", "known_error": "In our tests on 39 superconductors it gave 0.3 to 5.5 times the measured transition temperature, and typically 1.3 times, on 20 its λ was typically 1.5 times the value inferred from experiment, and a few metals that hardly superconduct, or don't, got transitions of up to 12 K."}, "caution": "Some of these results are doubtful; see the notes after them.", "values": {"electron_phonon_coupling_lambda": null, "superconducting_temperature_K": null}, "structure": {"cell": {"a": 4.053, "c": 14.875}, "sites": [["Ba", "2a", 0, 0, 0], ["Sr", "2a", 0, 0, 0.2548], ["Zn", "2a", 0, 0, 0.6352]], "relaxed_in": "r²SCAN", "starting_structure": "a calculated one from the Open Quantum Materials Database"}, "ground_state": {"method": "r²SCAN", "program": "dft", "energy_above_hull_meV_per_atom": 4, "magnetic_order": "ferromagnetic", "kind_of_order_is_decided_in_this_method": false}, "notes_on_the_results": {"notes": ["No value is given. The ground state has moments, which a run in PBEsol didn't keep, and this calculation is of the crystal without them.", "The run's numbers follow all the same. They may be far off.", "The DFT code relaxed the crystal again in r²SCAN, where its volume is 0.9% smaller. Linear response gave its harmonic phonons and their coupling to the electrons, on a mesh that stands for a supercell 11 Å wide. The electrons' smearing of 0.4 eV, with which the phonons were calculated, can hide a weak charge-density wave. For the sums over the Fermi surface, the phonons and their coupling were interpolated onto a much denser mesh.", "Coupling: λ = 0.40, with 0.98 states per eV per atom at r²SCAN's Fermi level. The phonons that couple have a logarithmic mean of 8.2 meV and a root mean square of 9.2 meV, so λ⟨ω²⟩ = 34 meV². That product goes inversely as the mass of the atoms that move, so it weighs light atoms most, and compares the strength of scattering only between crystals of like masses. The highest phonon is 14.1 meV.", "Phonons under 8.6 meV give half of λ. By wavevector, the 41% of the zone that couples most strongly gives half. The three lowest of the 9 branches give 44%. By the atoms that move, Ba gives 0.15, Sr gives 0.11 and Zn gives 0.13.", "Transition: the isotropic Eliashberg equations give 0.16 K with an assumed repulsion of μ* = 0.13 at the phonons' root mean square energy, 0.37 K with 0.10 and none down to 0.1 K with 0.16. McMillan's formula gives 0.18 K, and Allen and Dynes's 0.18 K.", "The anisotropic equations, which let the gap vary over the Fermi surface as it can in a clean crystal, and follow the density of states away from the Fermi level, give 0.24 K. At a quarter of that temperature, the middle 90% of the states at the Fermi level have gaps of 0.018 to 0.048 meV, a spread of 91% of their mean. With a transition under 1 K, that spread is unsure, and isn't among the values.", "The coupling makes the electrons 1 + λ = 1.40 times as heavy, and with that their heat capacity over the temperature is γ = 9.70 mJ/(mol K²) per formula unit. The bands alone give a plasma energy of E = 3.5 eV and a Fermi speed of v = 0.44 × 10⁶ m/s, in the mean over directions. Without defects, the London penetration depth is then ħc√(1 + λ)/E = 67 nm. Mitrović's fit gives a superconducting gap of Δ = 0.024 meV for the isotropic transition, and so a coherence length of ħv/(πΔ(1 + λ)) = 2720 nm.", "With an eighth of the points on the mesh for the Fermi surface, λ comes out within 1%, and the transition within 0.1 K. The full mesh's density of states is within 3% of the converged one. The phonons' own mesh wasn't refined. The phonons were calculated directly at none of the wavevectors that would double the primitive cell, so an instability there could be missed.", "The remaining notes are on the crystal's structure and ground state.", "The magnetic order is undecided, since no order with opposed spins was tried. DFT often gives a metal weak moments that the real one lacks, so this one's may not be real."]}, "run_times": {"this_property": ["r²SCAN single point (3 atoms, 64 k-points): 8 s on 4 vCPUs (Intel Xeon).", "r²SCAN relaxation (3 atoms, 400 k-points, 4 steps): 24 s on 4 vCPUs (Intel Xeon).", "r²SCAN relaxation (3 atoms, 1,728 k-points, 4 steps): 19 s on 16 vCPUs (Intel Xeon).", "r²SCAN DFPT electron–phonon coupling with its ground state, Boltzmann resistivity and Eliashberg equations (3 atoms, 243 k-points, 9-point q-mesh, 4,608-point fine k- and q-mesh): 19 min on 16 vCPUs (Intel Xeon).", "Together these used 5.2 vCPU-hours."]}}